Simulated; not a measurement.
{"formula": "Ti2Sn", "space_group": "P6_3/mmc", "property": "relaxed structure and formation energy", "method": {"name": "r²SCAN", "program": "dft", "known_error": "On alloys and other crystals with few anions or none in our tests, it missed measured formation enthalpies by 0.05 eV per atom and volumes by 1.5% on average."}, "notes": ["A learned potential took the relaxation's first steps, and DFT finished it. No distortion of lower symmetry was looked for, except any that an order of spins or orbitals brings, so the crystal may be unstable against one.", "The values with spin–orbit coupling rest on a further run, with no atom moved. All the others leave it out.", "The hull is built from a list of measured and predicted phases of these elements, in the same method. Most of those were relaxed by a learned potential and then loosely by DFT, which in a few left the potential's cell as it was.", "In our tests the cohesive energies of 22 transition metals missed by 0.4 eV per atom on average, and a compound carries its elements' errors in proportion.", "A label such as Ti1 counts that element's sites, in the structure's order.", "The formation energy is relative to ω-Ti (lower in r²SCAN than its usual form) and grey Sn.", "A real form can lie above another if it is made at high pressure or temperature. DFT can also misrank two forms, as r²SCAN puts rutile above anatase, and hcp Co above bcc.", "r²SCAN puts grey tin, the reference for Sn, about 0.1 eV per atom too far below white tin, the metal (against the real difference in Mehl et al., arXiv:2010.07168). So a metal's formation energy can be about 0.1 eV too high for each Sn atom, as our fit to measured intermetallics also finds, with a wide scatter. That changes its energy above the hull only where elemental Sn is a competing phase."], "caution": "Some of these results are doubtful; see the notes after them.", "structure": {"cell": {"a": 4.734, "c": 5.626}, "sites": [["Ti", "2a", 0, 0, 0], ["Ti", "2c", "1/3", "2/3", 0.25], ["Sn", "2d", "1/3", "2/3", 0.75]], "relaxed_in": "r²SCAN", "before_relaxation": {"source": "a measured one from the Crystallography Open Database", "space_group": "P6_3/mmc", "cell": {"a": 4.653, "c": 5.7}, "sites": [["Ti", "2a", 0, 0, 0], ["Ti", "2c", "1/3", "2/3", 0.25], ["Sn", "2d", "1/3", "2/3", 0.75]]}}, "values": {"formation_energy_eV_per_atom": -0.369, "energy_above_hull_meV_per_atom": 14, "cohesive_energy_eV_per_atom": 4.58, "band_gap_eV": 0.0, "states_at_fermi_level_per_eV_per_atom": 0.26, "unenhanced_sommerfeld_coefficient_mJ_per_K2_per_mol_of_atoms": 0.61, "density_g_per_cm3": 6.52, "volume_Å3_per_atom": 18.2, "magnetic_order": "none", "list_of_orders": [{"order": "no moments", "energy_meV_per_magnetic_atom": -0.2}, {"order": "spins opposed in all of the Ti1–Ti2 pairs at 3.07 Å (0.3 μB on Ti)", "energy_meV_per_magnetic_atom": 0}], "formation_energy_with_spin_orbit_eV_per_atom": -0.37, "band_gap_with_spin_orbit_eV": 0.0, "states_at_fermi_level_with_spin_orbit_per_eV_per_atom": 0.26, "dimensions_of_bonding": 3, "is_polar": false, "nearest_neighbours_Å": {"Ti–Sn": 2.73, "Ti–Ti": 2.81}, "neighbours": {"Ti1": "8 Ti (2 at 2.81 and 6 at 3.07 Å) and 6 Sn at 3.07 Å", "Ti2": "5 Sn (3 at 2.73 and 2 at 2.81 Å) and 6 Ti at 3.07 Å", "Sn": "11 Ti (3 at 2.73, 2 at 2.81 and 6 at 3.07 Å)"}, "shortest_distances_of_other_pairs_Å": {"Sn–Sn": 3.92}, "lowest_mixture_of_other_formulas": [{"formula": "Ti5Sn3", "space_group": "P6_3/mcm", "share_of_atoms": 0.667, "formation_energy_eV_per_atom": -0.388, "structure_is_from": "the Materials Project"}, {"formula": "Ti3Sn", "space_group": "Pm-3n", "share_of_atoms": 0.333, "formation_energy_eV_per_atom": -0.344, "structure_is_by_analogy": true}], "energy_above_that_mixture_meV_per_atom": 4}, "measured": ["Measured at an unlisted temperature: a = 4.653 Å and c = 5.700 Å (Transactions of the American Society for Metals 49, 339, 1957; COD 1527932). The relaxed volume is 2.2% larger.", "Measured: volume 17.81 Å³/atom (diffraction)."], "notes_on_the_results": {"notes": ["The states at the Fermi level are averaged over about 0.1 eV. Its bands overlap so little that this average may be what gives it most of them, so they and the Sommerfeld coefficient are only rough.", "The crystal lies 14 meV per atom above another structure of this formula, one from Alexandria in space group Pnma. That structure has a formation energy of −0.384 eV per atom and 18.5 Å³ per atom, and is listed with 12 atoms in its primitive cell. On its own mesh of k-points, that structure's gap is zero in r²SCAN (a full calculation may find another magnetic order).", "The relaxed crystal is itself among the listed phases, one from the Materials Project, and the Materials Project or the COD lists a sample in its space group.", "This is the lowest state found from nine collinear starts. The list's distances and energies, per Ti, are from rougher runs with fewer k-points, on the structure relaxed from parallel spins. With the full k-points, and relaxed only where that promised a gain, this state lies 0.4 meV per Ti below the state that parallel spins led to. Some spins of a parallel start turned over by themselves, so there is no relaxed parallel state to compare with.", "It has no gap, as the valence and conduction bands overlap, by at least 0.07 eV.", "With spin–orbit coupling it has no gap, as the valence and conduction bands overlap by at least 0.06 eV. Without it there is none, as they overlap by at least 0.07 eV. The two overlaps come from different k-points, so a change in them needn't all be the coupling's."]}, "run_times": {"relaxation_and_ground_state": ["r²SCAN single point, 10 runs (6 atoms): from 3 s (448 k-points, light settings) to 74 s (448 k-points, spin-polarised, light settings) on 4 vCPUs (AMD EPYC), summing to 3.8 min.", "r²SCAN single point, 3 runs (12 atoms, 224 k-points, spin-polarised, light settings): 24 to 63 s each on 16 vCPUs (AMD EPYC), summing to 2.1 min.", "r²SCAN relaxation (6 atoms, 448 k-points, spin-polarised, 4 steps): 39 s on 16 vCPUs (AMD EPYC).", "r²SCAN single point with band energies, 3 runs (6 atoms, 567 k-points): from 4 s (bands at 29 k-points) to 8 s (bands at 178 k-points) on 4 vCPUs (AMD EPYC), summing to 16 s.", "r²SCAN single point with band energies (6 atoms, 567 k-points, bands at 532 k-points): 9 s on 16 vCPUs (Intel Xeon).", "r²SCAN single point with density of states (6 atoms, 180 k-points, 1,440-point k-mesh for the density of states): 8 s on 4 vCPUs (AMD EPYC).", "r²SCAN+SOC single point with density of states (6 atoms, 180 k-points, 1,440-point k-mesh for the density of states): 22 s on 16 vCPUs (Intel Xeon).", "r²SCAN+SOC single point with band energies (6 atoms, 180 k-points, bands at 12 k-points): 14 s on 4 vCPUs (AMD EPYC).", "Together these used 70 vCPU-minutes."]}}